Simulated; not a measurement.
{"series": "Scattering at TiSi2(010), ending in Si that lies 0.72 Å above the next layer, of Ti, with one point defect in a cell", "what_changes": "the defect", "about": "These values are gathered from the members' own records, and the series may have further members that aren't given here. A pair of members is compared in the methods that have both. The methods disagree on it if two put it in opposite orders, each by more than any stated margin, and it's otherwise too close to tell if one is within that margin. Signs are counted likewise. A percentage is null where the mean size is within the margin. Agreement between methods doesn't show that they're right.", "quantities": [{"quantity": "drift_lost", "methods_and_checks": ["Plane-wave PAW DFT in the DFT code gave the probabilities with which the face reflects each Bloch state at the Fermi level of a half-infinite crystal into each other one. Boltzmann's equation then gave what that costs a current along the face, with the crystal's own band velocities and one mean free path for all states. Nothing is fitted. Structures were relaxed in r²SCAN (with rVV10 under a sheet), in cells about 1 nm wide, but for steps and ordered layers. A learned potential first relaxed any defects and roughness, and annealed or melted any cover that was laid at random, which may have ordered. All methods share those structures. Faces and their endings were chosen by their geometry, and not by their energies. drift_lost is 0 for a face that keeps every electron's velocity along it, and 1 for a diffuse one, and it passes 1 where electrons are turned back. One minus it is the specularity that gives a thick film the same resistivity under Fuchs' boundary condition on this crystal's own Fermi surface. That isn't the one that the free-electron formula would fit, nor the share that keeps its wavevector. The added resistivity times the thickness is for one such face on a film that is much thicker than the mean free path, and doesn't depend on that path. Both are means over the current's directions in the face, unless one is named. A point defect's cross-section is the rise in drift_lost over the flat bare face's, times the area for each defect. The atoms are frozen. Left out are roughness on scales beyond the cell, any conduction by surface states or by a covering layer itself, collisions while an electron lingers at the face, and a thin film's own quantised bands. This method missed its lab check. The main method differed from 14 measured rises in resistivity of thin single-crystal films, of 6 elemental metals, by a factor of 1.8 on average (all too low), with a guessed roughness or cover and the other face diffuse. In the one magnet it was over fourfold too low. It differed from 12 measured effects of covering or roughening a face by a factor of 2.0 on average, and on differences between one metal's covers did hardly better than predicting none. Nearly all of those measurements are from one laboratory. No compound has a firm check. Earlier calculations of scattering at faces missed too. For adsorbates in eight small cells, a cutoff of 570 eV, a thicker slab and a denser self-consistent mesh each moved drift_lost by at most 1.5%, four times the summed k-points by at most 3% (but one bare face's by 7%), and a deeper and finer relaxation by at most 6%. Cells 1.5 times as wide moved it by at most 3% for four rough faces and by +13% for an oxidised one, and raised four lone adsorbates' cross-sections by 0 to 23%. A smearing of 0.2 eV can itself change a face's reflections. Quantum wave packets, in tight-binding models fitted to DFT, were run on wide unrelaxed films 4 to 10 nm thick, with a lifetime of 15 fs. Their rise over the bulk's resistivity was the following multiple of this model's for the same finite film: 1.07 to 1.4 for rough Cu(111) and Cu(100), 1.4 to 1.6 for rough Rh(111), 1.6 to 2.4 for rough Mo(100), 0.8 to 0.9 for flat Cu(111), 1.2 to 1.3 for flat Rh(111), and 1.6 to 1.9 for flat Mo(100). On flat Cu(100) they gave a rise of 2 to 4%, where this model gives under 0.5%."], "members": [{"member": "flat and bare", "note": "In this cell the flat bare face is reconstructed, with 4 of its atoms over 0.8 Å from any of the crystal's sites. It may differ in another cell or when warm.", "r²SCAN": 0.432, "PBEsol": 0.422, "LAK": 0.446}, {"member": "one adsorbed C in the cell", "note": "It has one in each 163 Å². In this cell the flat bare face is reconstructed, with 4 of its atoms over 0.8 Å from any of the crystal's sites. It may differ in another cell or when warm.", "r²SCAN": 0.718, "PBEsol": 0.711, "LAK": 0.731}, {"member": "one adsorbed Cl in the cell", "note": "It has one in each 163 Å². In this cell the flat bare face is reconstructed, with 4 of its atoms over 0.8 Å from any of the crystal's sites. It may differ in another cell or when warm.", "r²SCAN": 0.511, "PBEsol": 0.499, "LAK": 0.526}, {"member": "one adsorbed F in the cell", "note": "It has one in each 163 Å². In this cell the flat bare face is reconstructed, with 4 of its atoms over 0.8 Å from any of the crystal's sites. It may differ in another cell or when warm.", "r²SCAN": 0.517, "PBEsol": 0.506, "LAK": 0.531}, {"member": "one adsorbed H in the cell", "note": "It has one in each 163 Å². In this cell the flat bare face is reconstructed, with 4 of its atoms over 0.8 Å from any of the crystal's sites. It may differ in another cell or when warm.", "r²SCAN": 0.539, "PBEsol": 0.53, "LAK": 0.55}, {"member": "one adsorbed N in the cell", "note": "It has one in each 163 Å². In this cell the flat bare face is reconstructed, with 4 of its atoms over 0.8 Å from any of the crystal's sites. It may differ in another cell or when warm.", "r²SCAN": 0.659, "PBEsol": 0.65, "LAK": 0.663}, {"member": "one adsorbed O in the cell", "note": "It has one in each 163 Å². In this cell the flat bare face is reconstructed, with 4 of its atoms over 0.8 Å from any of the crystal's sites. It may differ in another cell or when warm.", "r²SCAN": 0.618, "PBEsol": 0.607, "LAK": 0.626}], "agreement": {"margin": 0.02, "all methods": {"on_each_member's_sign": {"agree": 7, "disagree": 0}, "on_each_pair's_order": {"agree": 19, "disagree": 0, "too_close_to_tell": 2}}, "PBEsol against r²SCAN": {"on_each_member's_sign": {"agree": 7, "disagree": 0}, "on_each_pair's_order": {"agree": 20, "disagree": 0, "too_close_to_tell": 1}, "mean_difference": -0.00986, "mean_absolute_difference_as_percent_of_the_mean_size": 1.7, "mean_absolute_difference_in_changes_between_members_as_percent_of_their_mean_size": 1.7}, "LAK against r²SCAN": {"on_each_member's_sign": {"agree": 7, "disagree": 0}, "on_each_pair's_order": {"agree": 19, "disagree": 0, "too_close_to_tell": 2}, "mean_difference": 0.0113, "mean_absolute_difference_as_percent_of_the_mean_size": 2.0, "mean_absolute_difference_in_changes_between_members_as_percent_of_their_mean_size": 3.8}}}]}